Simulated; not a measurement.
{"material": "A free film of cubic P-43m (the rhombohedral R3m phase before any strain) ZrO2 with (111) faces, 3 layers of cations thick, at its crystal's own lattice, bare", "series": ["A free film of ZrO2 with faces that come from the fluorite cube's {111}, 3 layers of cations thick, at its crystal's own lattice, bare. What changes is the phase and its face.", "A free film of cubic P-43m (the rhombohedral R3m phase before any strain) ZrO2 with (111) faces, at its crystal's own lattice, bare. What changes is the thickness.", "A free film of a compound in the phase cubic P-43m (the rhombohedral R3m phase before any strain) with (111) faces, 3 layers of cations thick, at its crystal's own lattice, bare. What changes is the compound."], "method": "Plane-wave PAW DFT in VASP 6.6.1, with static nuclei and a 600 eV cutoff, on a neutral periodic film of Zr12O24 with 14 Å of vacuum and a dipole correction. It was cut from the crystal's r²SCAN+rVV10 structure (indexed on a cell of 5.104, 5.104 and 5.104 Å at 90.0°, 90.0° and 90.0°), with a face of 7.218 × 7.218 Å at 60.0°. Energies are on a 1×2 k-mesh that is shifted off Γ. Levels are on a 2×2 one with Γ, which can miss a band's edge, and so are HSE06's energies, as differences from r²SCAN+rVV10's. One-shot HSE06 is HSE06's energy and levels on r²SCAN+rVV10's orbitals, without self-consistency. There is no vibrational energy, substrate or electrode. The learned potential PET-MAD, with an electrostatic term of ours, relaxed 502 arrangements of a face on 1 cut between the layers of cations, with the inside held, and then 24 whole films. With its steps, r²SCAN+rVV10 relaxed 3 structures, and this is the lowest that keeps the phase. The others ended -0.10 and -0.10 eV from it. No larger cell was searched, and no other phase unless the film fell into it. It was held to the symmetry that it was cut with. The other functionals' values are single points on that structure and on its crystal's. By our own marks, a film keeps its phase if at most a twentieth of its middle layers' bonds break, as few are new, and as vectors they lie within 0.11 Å of the crystal's on average. A bond that moves by over 1.2 Å counts as broken.", "known_errors": ["r²SCAN+rVV10's bare surface energies, as means over Wulff shapes, against 17 measured on oxides, nearly all by calorimetry on powders: 28% off on average (our mark is 25%), and 7 are too large in size; the changes between them are 79% off (mark 50%), and 37 of 49 go the right way. This missed our marks. The measurements disagree too: monoclinic ZrO2 has 3.45 J/m² by its heat of solution (Radha et al., 2009), and 1.93 by that of adsorbing water (Drazin and Castro, 2015).", "r²SCAN+rVV10's shifts of the outer atoms, against 18 from diffraction on TiO2, Al2O3, MgO and ZnO: 64% off on average (our mark is 40%), and 12 are too large in size; 16 of 18 have the right sign. This missed our marks.", "The crystals' ionisation energies in HSE06, one-shot or self-consistent, against 9 from photoemission on oxides and GaN: 7% off on average (our mark is 10%), and 3 are too large in size; the changes between them are 71% off (mark 50%), and 24 of 27 go the right way. This missed our marks.", "A search with twice the effort, from another seed, found a lower form, by over 0.02 J/m², in 0 of 40 bare films that keep their phase. The largest gain was 0.00 J/m², or 0% of their mean surface energy.", "The records give the forms so found, but a film with no such start may have missed as much.", "In PBEsol, Quantum ESPRESSO's energies for each area differ from VASP's by 1.1% on average, in 82 of our bare films.", "On average over the 319 of our bare ZrO2 films that had both, one-shot HSE06 differs from self-consistent HSE06 by 0.2% in the energy for each area, +0.05 eV (+0.6%) in the ionisation energy and +0.12 eV (+2.4%) in the gap."], "thickness_at_the_crystal's_density_nm": 0.88, "r²SCAN+rVV10_phase": "Of the 64 bonds that its middle has as cut, it has broken 0, and it has made 0 new. As vectors they lie 0.06 Å from the crystal's. The coordination there is 7.5. So it keeps its phase, but only while its symmetry is held. Without its symmetry, the lowest film that was found lies 0.10 eV a cell (8 meV per cation) lower in r²SCAN+rVV10, at the same lattice. Of the 64 bonds that that one's middle has as cut, it has broken 0, and it has made 0 new. As vectors they lie 0.19 Å from the crystal's. The coordination there is 7.3. So it has left its phase, as it was cut. Of the compound's crystals that we calculated, each turned and strained to fit, the nearest to its middle is tetragonal (P4₂/nmc), with the atoms a root-mean-square 0.07 Å off, and the next is cubic P-43m (the rhombohedral R3m phase before any strain), at 0.15 Å.", "energies": {"about": "The film's energy over that of its crystal, for the area of its two faces, so it's their mean.", "surface_energy_J_per_m2": {"r²SCAN+rVV10": 1.387, "r²SCAN": 1.162, "PBEsol": 1.132, "LDA": 1.367, "one-shot HSE06": 1.086, "HSE06": 1.085, "spread_as_percent_of_the_main_value": 22}, "the_compound's_usual_phase": "monoclinic (P2₁/c)", "the_film's_energy_over_that_phase's_crystal_meV_per_cation": {"r²SCAN+rVV10": 739.4, "r²SCAN": 657.5, "PBEsol": 631.4, "LDA": 706.4, "one-shot HSE06": 636.4, "HSE06": 633.4}, "its_own_crystal's_part_of_that_meV_per_cation": {"r²SCAN+rVV10": 88.4, "r²SCAN": 112.2, "PBEsol": 100.1, "LDA": 65.1, "one-shot HSE06": 126.6, "HSE06": 124.0}}, "r²SCAN+rVV10_stress": {"about": "The film's stress beyond its crystal's, as the mean of its two faces. It's positive where a face would shrink, and x is along the cell's first axis.", "surface_stress_N_per_m": {"xx": 5.34, "yy": 5.34, "xy": 0.0}}, "levels_eV": {"the_top's_vacuum_over_the_bottom's": {"r²SCAN+rVV10": 0.05, "r²SCAN": 0.05, "PBEsol": 0.05, "LDA": 0.05, "HSE06": 0.05}, "about_the_edges": "Against the vacuum beside each face. The film's own edges are its last filled and first empty levels, wherever in the film they lie. The crystal's edges are those of the bulk, placed by the mean potential at the middle layers' cations, so they leave out surface states and confinement.", "the_film's_own_edges": {"r²SCAN+rVV10": {"top": {"ionisation_energy": 7.06, "electron_affinity": 2.86}, "bottom": {"ionisation_energy": 7.01, "electron_affinity": 2.81}, "gap": 4.2}, "one-shot HSE06": {"top": {"ionisation_energy": 7.81, "electron_affinity": 2.36}, "bottom": {"ionisation_energy": 7.76, "electron_affinity": 2.31}, "gap": 5.45}, "HSE06": {"top": {"ionisation_energy": 7.75, "electron_affinity": 2.41}, "bottom": {"ionisation_energy": 7.7, "electron_affinity": 2.36}, "gap": 5.34}}, "the_crystal's_edges": {"r²SCAN+rVV10": {"top": {"ionisation_energy": 7.64, "electron_affinity": 3.02}, "bottom": {"ionisation_energy": 7.59, "electron_affinity": 2.97}, "gap": 4.62}, "one-shot HSE06": {"top": {"ionisation_energy": 8.37, "electron_affinity": 2.51}, "bottom": {"ionisation_energy": 8.31, "electron_affinity": 2.46}, "gap": 5.85}, "HSE06": {"top": {"ionisation_energy": 8.33, "electron_affinity": 2.55}, "bottom": {"ionisation_energy": 8.28, "electron_affinity": 2.5}, "gap": 5.78}}}, "r²SCAN+rVV10_structure": {"about": "Coordinations are Hoppe's effective ones, with their weighted bond lengths. An anion's charge is Bader's, with its hydrogens'. A face's anions are those down to 1.2 Å under its outer layer of cations.", "space_group_within_0.05_A": "P3m1", "its_cut_leaves_two_like_faces": false, "the_crystal": {"coordination": 7.2, "bond_A": 2.178, "bader_charge_e": 2.7, "anions": ["8 O on 4 cations at 2.22 Å, -1.35 e"]}, "layers_of_cations_from_the_top": {"coordination": [6.5, 7.5, 6.4], "bond_A": [2.184, 2.178, 2.181], "bader_charge_e": [2.68, 2.7, 2.68]}, "spacings_between_them_A": [2.9, 2.902], "their_changes_from_the_crystal's_percent": [-1.6, -1.5], "each_face's_anions_and_any_foreign_ones_inside": {"top": ["4 O on 3 cations at 2.23 Å, -1.35 e", "4 O on 4 cations at 2.20 Å, -1.35 e"], "bottom": ["4 O on 3 cations at 2.23 Å, -1.34 e", "4 O on 4 cations at 2.20 Å, -1.35 e"]}, "cell_A": [[7.218, 0.0, 0.0], [3.609, 6.251, 0.0], [0.0, 0.0, 21.5]], "fractional_positions": {"O": "0.3333 0.3333 0.6751; 0.8240 0.8240 0.6674; 0.8240 0.3520 0.6674; 0.3520 0.8240 0.6674; 0.0000 0.0000 0.6073; 0.4862 0.4862 0.5957; 0.4862 0.0277 0.5957; 0.0277 0.4862 0.5957; 0.6667 0.6667 0.5394; 0.1562 0.1562 0.5307; 0.1562 0.6875 0.5307; 0.6875 0.1562 0.5307; 0.3333 0.3333 0.4710; 0.8200 0.8200 0.4609; 0.8200 0.3601 0.4609; 0.3601 0.8200 0.4609; 0.0000 0.0000 0.4050; 0.4885 0.4885 0.3952; 0.4885 0.0229 0.3952; 0.0229 0.4885 0.3952; 0.6667 0.6667 0.3325; 0.1530 0.1530 0.3249; 0.1530 0.6941 0.3249; 0.6941 0.1530 0.3249", "Zr": "0.6667 0.6667 0.6364; 0.6608 0.1696 0.6319; 0.1696 0.6608 0.6319; 0.1696 0.1696 0.6319; 0.0000 0.0000 0.5006; 0.9961 0.5019 0.4974; 0.5019 0.9961 0.4974; 0.5019 0.5019 0.4974; 0.3333 0.3333 0.3667; 0.3266 0.8367 0.3621; 0.8367 0.3266 0.3621; 0.8367 0.8367 0.3621"}}, "run_times": ["a crystal's r²SCAN+rVV10 relaxation in VASP, with steps from PET-MAD, 2 runs (12 atoms): 330 to 446 s each on 8 vCPUs (Intel Xeon).", "a search of the faces with the learned potential PET-MAD, 2 runs (36 atoms): 258 to 462 s each on 16 vCPUs (AMD EPYC, Intel Xeon).", "a film's r²SCAN+rVV10 relaxation in VASP, with steps from PET-MAD, 4 runs (36 atoms): 527 to 2,148 s each on 16 vCPUs (AMD EPYC, Intel Xeon).", "a film's single points in VASP, in r²SCAN+rVV10, r²SCAN, PBEsol and the LDA, with Bader's charges by critic2 (36 atoms): 390 s on 16 vCPUs (AMD EPYC).", "a film's one-shot HSE06 single point in VASP, after one in r²SCAN+rVV10 (36 atoms): 643 s on 16 vCPUs (AMD EPYC).", "a film's HSE06 single point in VASP, after one in r²SCAN+rVV10 (36 atoms): 3,024 s on 32 vCPUs (AMD EPYC).", "a crystal's single points in VASP, in r²SCAN+rVV10, r²SCAN, PBEsol and the LDA, with Bader's charges by critic2 (12 atoms): 207 s on 8 vCPUs (AMD EPYC).", "a crystal's one-shot HSE06 single point in VASP, after one in r²SCAN+rVV10, 3 runs (12 atoms): 183 to 274 s each on 8 vCPUs (AMD EPYC).", "a crystal's HSE06 single point in VASP, after one in r²SCAN+rVV10, 3 runs (12 atoms): 1,017 to 1,148 s each on 32 vCPUs (AMD EPYC, Intel Xeon).", "a crystal's single points in VASP, in r²SCAN+rVV10, r²SCAN, PBEsol and the LDA, with Bader's charges by critic2, 2 runs (12 atoms): 179 to 196 s each on 16 vCPUs (AMD EPYC).", "a crystal's r²SCAN+rVV10 relaxation in VASP, with steps from PET-MAD, 10 runs (12 to 24 atoms): 274 to 1,537 s each on 16 vCPUs (AMD EPYC, Intel Xeon)."]}